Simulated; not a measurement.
{"formula": "Ca2Al3Si4", "space_group": "Cmc2_1", "property": "phonon-limited electrical resistivity", "method": {"name": "An attempt at harmonic phonons and their coupling to the electrons by linear response in r²SCAN, without spin–orbit coupling, and then at the Boltzmann equation, whose result our own script scales to the converged plasma energy", "program": "dft", "known_error": "In our tests, several metals that have been made had an imaginary phonon in PBEsol, and of the 48 that didn't, three had one in r²SCAN."}, "notes": ["The DFT code relaxed the crystal again in r²SCAN, where its volume is the same. Linear response gave its harmonic phonons and their coupling to the electrons, on a mesh that stands for a supercell 14 Å wide. The electrons' smearing of 0.4 eV, with which the phonons were calculated, can hide a weak charge-density wave. For the sums over the Fermi surface, the phonons and their coupling were interpolated onto a much denser mesh."], "caution": "Some of these results are doubtful; see the notes after them.", "values": {"resistivity_300K_microohm_cm": null}, "structure": {"cell": {"a": 5.743, "b": 14.795, "c": 7.904}, "sites": [["Ca", "4a", 0, 0.1386, 0], ["Ca", "4a", 0, 0.352, 0.1853], ["Al", "4a", 0, 0.0701, 0.592], ["Al", "4a", 0, 0.2556, 0.5592], ["Al", "4a", 0, 0.4462, 0.5367], ["Si", "8b", 0.2155, 0.3119, 0.8295], ["Si", "8b", 0.2327, 0.0244, 0.3105]], "relaxed_in": "r²SCAN", "starting_structure": "a measured one from the Crystallography Open Database"}, "ground_state": {"method": "r²SCAN", "program": "dft", "energy_above_hull_meV_per_atom": 194, "magnetic_order": "none"}, "notes_on_the_results": {"notes": ["No value is given. Its phonons are real at the calculated wavevectors but come out imaginary between them, as they do in a crystal that is nearly unstable, or on a mesh that is too coarse. One such is 1.3i meV, which may be a real instability or the interpolation's fault. There were 3 runs, in which the phonons' mesh, the k-points and the Fermi surface's mesh stood for supercells of the following widths. At 11, 34 and 91 Å, some phonons came out imaginary between the calculated wavevectors. At 14, 28 and 111 Å, some phonons came out imaginary between the calculated wavevectors, and λ was 0.57. At 16, 32 and 95 Å, some phonons came out imaginary between the calculated wavevectors. No larger mesh was tried, by our limits on a calculation's memory and time. The last run that gave numbers is the one at 14, 28 and 111 Å.", "The run's numbers follow all the same. They may be far off.", "By the Boltzmann equation, phonons give a perfect crystal 50.1 μΩ cm at 300 K, as the inverse of its mean conductivity. It is 35.0 along a, 96.6 along b and 47.8 along c.", "Carriers, in r²SCAN: a plasma energy of 3.78 eV, 0.28 states per eV per atom at the Fermi level, and a root mean square speed of 0.61 × 10⁶ m/s. The plasma energy is a root mean square over directions. It is 4.60 along a, 2.52 along b and 3.93 along c. The density of states is averaged over much less than 0.1 eV, and a mean over that range differs from it.", "Scattering: λ = 0.57, and λ_tr = 0.62 with each collision counted by how much it turns the current. Half of λ_tr comes from phonons under 18.1 meV. The lifetime, by Drude's formula, is 6.82 fs.", "In μΩ cm, the resistivity is 1207 λ_tr over the square of the plasma energy in eV, times 0.94 for how fully 300 K excites the phonons, and times 1.03 for the rest: the current favours the states that scatter least, and the bands change within kT of the Fermi level. With only the temperature and the phonons' excitation changed, as in Ziman's formula, it rises by 0.372% per K at 300 K, and falls to 7.37 μΩ cm at 77 K, where that formula errs high. Half of the resistivity at 77 K comes from phonons under 12.3 meV.", "The mean free path, weighted by the current, is 4.77 nm. A square wire 8 nm wide along a, the best of three directions at right angles, would have 51.1 μΩ cm, if its walls scatter every electron diffusely. Wires in other directions may differ: in our two tests on cubic metals, they gave up to 7% more in NiAl, and about twice as much in ReO₃.", "By Drude's formula, the resistivity is scaled from the plasma energy on the Fermi surface's mesh to the converged one. The mean free path isn't scaled, and its change with the mesh isn't given. With an eighth of the points on the mesh for the Fermi surface, the resistivity comes out within 1%, and changes by up to 2% along single directions, and the wire's differs by under 1%. The full mesh's density of states is within 3% of the converged one. These numbers are from the run at 14, 28 and 111 Å. At q = (0.5, 0.5, 0) in the reciprocal axes of the cell that is given, where a distortion would double the primitive cell, the phonons are merely interpolated, so an instability there could be missed. The usual correction of the interpolated phonons, from a finer mesh of k-points, couldn't be had, so they are interpolated plainly, which can put λ a fifth or more off."]}, "run_times": {"this_property": ["r²SCAN single point (18 atoms, 36 k-points): 21 s on 4 vCPUs (Intel Xeon).", "r²SCAN single point (18 atoms, 300 k-points): 16 s on 16 vCPUs (Intel Xeon).", "r²SCAN relaxation (18 atoms, 120 k-points, 5 steps): 19 s on 16 vCPUs (Intel Xeon).", "r²SCAN DFPT electron–phonon coupling with its ground state, Boltzmann resistivity and Eliashberg equations, completed despite an imaginary phonon, 2 runs (18 atoms): 90 min (162 k-points, 6-point q-mesh, 3,072-point fine k- and q-mesh) and 6.8 h (96 k-points, 12-point q-mesh, 2,592-point fine k- and q-mesh) on 60 vCPUs (Intel Xeon).", "r²SCAN DFPT electron–phonon coupling with its ground state, Boltzmann resistivity and Eliashberg equations (18 atoms, 48 k-points, 6-point q-mesh, 3,072-point fine k- and q-mesh): 2.1 h on 60 vCPUs (Intel Xeon).", "Together these used 621 vCPU-hours."]}}